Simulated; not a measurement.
{"formula": "ScFeAl", "space_group": "Amm2", "property": "Bader charges", "method": {"name": "r²SCAN, with Bader's analysis of the density", "program": "our DFT code", "known_error": "In our tests on over 100 crystals, our DFT code's and VASP's mean charges of an element differed by 0.01 e in the median, and by about 0.3 e at most, in perchlorates, where our DFT code's match a calculation with all the electrons."}, "notes": ["Sites are numbered by element in the order of the structure's list, and are given only where an element's atoms differ by 0.05 e or more.", "A Bader charge is not an oxidation state: in a salt it's usually smaller, and in an alloy it also counts how the atoms share the space.", "Our own script averages the atoms' charges, and gives any maximum of the density on a bond between two like atoms of a non-metal or metalloid to those atoms.", "Electrons between the atoms, as in an electride, count as an atom's unless the density has a maximum there.", "The remaining notes are on the crystal's structure and ground state.", "r²SCAN puts the magnetic metals Cr, Fe and Co too low in energy beside many of their compounds, so one that has been made can seem unstable, most of all where that element is among its competing phases.", "r²SCAN can give a metal moments that are too large, or that the real one lacks, and can choose the wrong order."], "structure": {"cell": {"a": 8.438, "b": 5.202, "c": 8.866}, "sites": [["Sc", "4c", 0.176, 0, 0], ["Sc", "4c", 0.303, 0, 0.3369], ["Fe", "2a", 0, 0, 0.4978], ["Fe", "2b", 0.5, 0, 0.8374], ["Fe", "4d", 0, 0.2341, 0.2552], ["Al", "4c", 0.239, 0, 0.6767], ["Al", "4e", 0.5, 0.2463, 0.0823]], "relaxed_in": "r²SCAN", "starting_structure": "a calculated one from the Materials Project"}, "values": {"mean_charges_e": {"Sc": 1.44, "Fe": -1.25, "Al": -0.19}, "charges_of_unlike_sites_e": {"Fe1": -1.0, "Fe2": -1.8, "Fe3": -1.1, "Al1": 0.0, "Al2": -0.38}, "mean_basin_volumes_Å3": {"Sc": 11.8, "Fe": 19.8, "Al": 17.1}}, "ground_state": {"method": "r²SCAN", "program": "our DFT code", "energy_above_hull_meV_per_atom": 1, "magnetic_order": "ferromagnetic"}, "run_times": {"this_property": ["Our DFT code, r²SCAN single point with Bader charges (12 atoms, 500 k-points, spin-polarised): 54 s on 16 vCPUs (AMD EPYC)."]}}